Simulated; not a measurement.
{"formula": "Co2Ni3", "space_group": "I4/mmm", "property": "relaxed structure and formation energy", "method": {"name": "r²SCAN", "program": "dft", "known_error": "On magnetic metals in our tests, it missed measured formation enthalpies by 0.08 eV per atom and volumes by 2% on average. Its competing phases and elements may have used one too. Put on one zero, their energies agreed within 0.13 meV per atom in nine of ten, but about one magnetic run in fifty ended in another state."}, "notes": ["A learned potential took the relaxation's first steps, and DFT finished it. No distortion of lower symmetry was looked for, except any that an order of spins or orbitals brings, so the crystal may be unstable against one.", "The hull is built from a list of measured and predicted phases of these elements, in the same method. Most of those were relaxed by a learned potential and then loosely by DFT, which in a few left the potential's cell as it was.", "In our tests the cohesive energies of 22 transition metals missed by 0.4 eV per atom on average, and a compound carries its elements' errors in proportion.", "The states at the Fermi level are averaged over about 0.1 eV.", "A label such as Ni1 counts that element's sites, in the structure's order.", "The formation energy is relative to ferromagnetic fcc Co (lower in r²SCAN than its usual form) and ferromagnetic fcc Ni.", "Our list of phases has no other structure of this formula, so none was compared.", "r²SCAN puts the magnetic metals Cr, Fe and Co too low in energy beside many of their compounds, so one that has been made can seem unstable, most of all where that element is among its competing phases. In our tests, the formation energies of CoSb, Co₂P, Zr₂Co, HfCo₂, FeGe, FeSi and Cr₃Si lay about 0.1 to 0.2 eV per atom above measured ones, but those of Pt's alloys with Cr or Fe (CrPt₃, FePt, FePt₃ and Fe₃Pt) lay about as far below.", "r²SCAN can give a metal moments that are too large, or that the real one lacks, and can choose the wrong order."], "structure": {"cell": {"a": 2.442, "c": 17.765}, "sites": [["Co", "4e", 0, 0, 0.3991], ["Ni", "2a", 0, 0, 0], ["Ni", "4e", 0, 0, 0.2]], "relaxed_in": "r²SCAN", "before_relaxation": {"source": "a calculated one from the Alexandria database", "space_group": "I4/mmm", "cell": {"a": 2.469, "c": 17.846}, "sites": [["Co", "4e", 0, 0, 0.3992], ["Ni", "2a", 0, 0, 0], ["Ni", "4e", 0, 0, 0.1989]]}}, "values": {"formation_energy_eV_per_atom": -0.011, "energy_above_hull_meV_per_atom": 8, "cohesive_energy_eV_per_atom": 4.69, "band_gap_eV": 0.0, "states_at_fermi_level_per_eV_per_atom": 0.73, "unenhanced_sommerfeld_coefficient_mJ_per_K2_per_mol_of_atoms": 1.71, "density_g_per_cm3": 9.22, "volume_Å3_per_atom": 10.59, "magnetic_order": "ferromagnetic", "kind_of_order_is_decided_in_this_method": true, "net_moment_μB_per_formula_unit": 5.88, "dimensions_of_bonding": 3, "is_polar": false, "nearest_neighbours_Å": {"Co–Co": 2.44, "Ni–Ni": 2.44}, "neighbours": {"Co": "4 Co at 2.44 Å and 8 Ni (4 at 2.47 and 4 at 2.49 Å) [cuboctahedron]", "Ni1": "4 Ni at 2.44 Å and 8 Co at 2.49 Å [cuboctahedron]", "Ni2": "8 Ni (4 at 2.44 and 4 at 2.48 Å) and 4 Co at 2.47 Å [cuboctahedron]"}, "lowest_mixture_of_other_formulas": [{"formula": "CoNi", "space_group": "Pmma", "share_of_atoms": 0.743, "formation_energy_eV_per_atom": -0.024, "structure_is_from": "our own calculations"}, {"formula": "CoNi8", "space_group": "I4/mmm", "share_of_atoms": 0.257, "formation_energy_eV_per_atom": -0.007, "structure_is_from": "Alexandria"}], "energy_above_that_mixture_meV_per_atom": 8}, "measured": ["Measured on Co0.4Ni0.6 (alloy, Fm-3m): density 9 g/cm³ (film, electrodeposited)."], "notes_on_the_results": {"notes": ["The relaxed crystal is itself among the listed phases, one from Alexandria."]}, "run_times": {"relaxation_and_ground_state": ["The learned potential PET-OMat, first guess at the structure, which DFT may not use (5 atoms): 8 s on 4 vCPUs (AMD EPYC).", "r²SCAN single point, 15 runs: from 5 s (5 atoms, 1,024 k-points, light settings) to 26 s (10 atoms, 784 k-points, spin-polarised) on 4 vCPUs (AMD EPYC), summing to 3.9 min.", "r²SCAN single point, 5 runs (spin-polarised, light settings): from 8 s (10 atoms, 576 k-points) to 28 s (20 atoms, 400 k-points) on 16 vCPUs (AMD EPYC), summing to 69 s.", "r²SCAN relaxation (5 atoms, 675 k-points, spin-polarised, 5 steps): 13 s on 4 vCPUs (AMD EPYC).", "r²SCAN relaxation, 6 runs (spin-polarised): from 8 s (5 atoms, 1,600 k-points, 5 steps) to 34 s (20 atoms, 180 k-points, 7 steps) on 16 vCPUs (AMD EPYC), summing to 94 s.", "r²SCAN single point, 7 runs (spin-polarised, light settings): from 26 s (10 atoms, 512 k-points) to 1.8 min (5 atoms, 1,024 k-points) on 4 vCPUs (AMD EPYC), summing to 5.6 min.", "r²SCAN single point with band energies (5 atoms, 1,600 k-points, bands at 354 k-points, spin-polarised): 12 s on 16 vCPUs (AMD EPYC).", "Together these used 86 vCPU-minutes."]}}